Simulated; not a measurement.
{"formula": "RbZnF3", "space_group": "P6_3/mmc", "property": "Bader charges", "method": {"name": "r²SCAN, with Bader's analysis of the density", "program": "our DFT code", "known_error": "In our tests on over 100 crystals, our DFT code's and VASP's mean charges of an element differed by 0.01 e in the median, and by about 0.3 e at most, in perchlorates, where our DFT code's match a calculation with all the electrons."}, "notes": ["A Bader charge is not an oxidation state: in a salt it's usually smaller, and in an alloy it also counts how the atoms share the space.", "Our own script averages the atoms' charges, and gives any maximum of the density on a bond between two like atoms of a non-metal or metalloid to those atoms.", "The remaining notes are on the crystal's structure and ground state.", "The gap of a halide in r²SCAN is typically 25 to 35% too narrow, by our tests."], "structure": {"cell": {"a": 5.889, "c": 14.405}, "sites": [["Rb", "2b", 0, 0, 0.25], ["Rb", "4f", "1/3", "2/3", 0.0957], ["Zn", "2a", 0, 0, 0], ["Zn", "4f", "1/3", "2/3", 0.6536], ["F", "6h", 0.5167, 0.0334, 0.25], ["F", "12k", 0.1656, 0.3312, 0.5799]], "relaxed_in": "r²SCAN", "starting_structure": "a measured one from the Crystallography Open Database"}, "values": {"mean_charges_e": {"Rb": 0.91, "Zn": 1.5, "F": -0.8}, "mean_basin_volumes_Å3": {"Rb": 22.7, "Zn": 8.5, "F": 13.6}}, "ground_state": {"method": "r²SCAN", "program": "our DFT code", "energy_above_hull_meV_per_atom": 0, "magnetic_order": "none"}, "run_times": {"this_property": ["Our DFT code, r²SCAN single point with Bader charges (30 atoms, 147 k-points): 13 s on 16 vCPUs (AMD EPYC)."]}}